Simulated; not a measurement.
{"formula": "Li2SnBr6", "space_group": "R-3", "property": "effective masses", "method": {"name": "r²SCAN+rVV10 without spin–orbit coupling or phonons, as the bare bands' conductivity masses, averaged over each edge's carriers at 300 K", "program": "The DFT code and BoltzTraP2 26.3.1", "known_error": "In our tests against HSE06 with spin–orbit coupling, r²SCAN's mean masses were 8% off for the electrons of 12 semiconductors and 13% off for the holes of nine, which were mostly too light."}, "notes": ["A carrier's mass is the harmonic mean over directions.", "The distance to the next band is the least at one k-point, among the states within 0.1 eV of the edge.", "Spin–orbit coupling on its heavy atoms can change the masses markedly.", "The remaining notes are on the crystal's structure and ground state.", "The gap of a halide in r²SCAN+rVV10 is typically 25 to 35% too narrow, by our tests.", "With spin–orbit coupling a gap in r²SCAN+rVV10 is usually too narrow, so it needn't be nearer the real one than the gap without."], "values": {"electron_mass_mₑ": 2.3, "electron_masses_by_direction_mₑ": {"in the ab plane": 1.8, "along c": 5.1}, "electron_density_of_states_mass_mₑ": 2.7, "effective_density_of_conduction_states_at_300_K_per_cm3": 1.1e+20, "conduction_bottom_at": "Γ", "distance_to_the_next_conduction_band_eV": 3.26, "hole_mass_mₑ": 2.2, "hole_masses_by_direction_mₑ": {"in the ab plane": 4.4, "along c": 1.1}, "hole_density_of_states_mass_mₑ": 4.5, "effective_density_of_valence_states_at_300_K_per_cm3": 2.4e+20, "valence_top_at": "Γ", "distance_to_the_next_valence_band_eV": 0.0}, "structure": {"cell": {"a": 6.655, "c": 18.69}, "sites": [["Li", "6c", 0, 0, 0.3324], ["Sn", "3a", 0, 0, 0], ["Br", "18f", 0.0031, 0.3241, 0.0809]], "relaxed_in": "r²SCAN+rVV10", "starting_structure": "a calculated one, made by putting other elements into a structure from the Materials Project or the Crystallography Open Database and relaxing it with the learned potential PET-OMat"}, "ground_state": {"method": "r²SCAN+rVV10", "program": "dft", "energy_above_hull_meV_per_atom": 0, "magnetic_order": "none"}, "run_times": {"this_property": ["r²SCAN+rVV10 single point with band energies, 2 runs (9 atoms, 50 k-points): 12 s (bands at 58 k-points) and 18 s (bands at 43 k-points) on 4 vCPUs (Intel Xeon).", "r²SCAN+rVV10 single point with band energies, 4 runs (9 atoms, 50 k-points): from 4 s (bands at 264 k-points) to 12 s (bands at 320 k-points) on 16 vCPUs, summing to 30 s.", "BoltzTraP2, band interpolation and Boltzmann transport (9 atoms, 6 bands, 624 irreducible k-points): 23 s on 4 vCPUs (Intel Xeon).", "Together these used 12 vCPU-minutes."]}}